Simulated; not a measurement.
{"series": "Domain walls in BaTiO₃, a bulk crystal with a and b held at SrTiO₃'s measured lattice constant (doi:10.1007/s002690000103) and c relaxed, as in an epitaxial film", "what_changes": "the wall", "about": "These values are gathered from the members' own records, and the series may have further members that aren't given here. A pair of members is compared in the methods that have both. The methods disagree on it if two put it in opposite orders, each by more than any stated margin, and it's otherwise too close to tell if one is within that margin. Signs are counted likewise. A percentage is null where the mean size is within the margin. Agreement between methods doesn't show that they're right.", "quantities": [{"quantity": "the wall's energy, in mJ/m²", "methods_and_checks": ["Plane-wave PAW DFT at 0 K in the DFT code. r²SCAN+rVV10, r²SCAN and PBEsol each have their own structures, and the LDA and HSE06 are single points on the first's. No directly measured wall energy was found to check these against."], "members": [{"member": "180° wall on (100)", "r²SCAN+rVV10": 17.7, "r²SCAN": 24.2, "PBEsol": 16.2, "LDA": 20.3, "HSE06": 19.4}, {"member": "180° wall on (110)", "r²SCAN+rVV10": 21.3, "r²SCAN": 29.0, "PBEsol": 19.5, "LDA": 24.2, "HSE06": 23.3}], "agreement": {"margin": 2.0, "all methods": {"on_each_member's_sign": {"agree": 2, "disagree": 0}, "on_each_pair's_order": {"agree": 1, "disagree": 0}}, "r²SCAN against r²SCAN+rVV10": {"on_each_member's_sign": {"agree": 2, "disagree": 0}, "on_each_pair's_order": {"agree": 1, "disagree": 0}, "mean_difference": 7.1, "mean_absolute_difference_as_percent_of_the_mean_size": 36.4, "mean_absolute_difference_in_changes_between_members_as_percent_of_their_mean_size": 33.3}, "PBEsol against r²SCAN+rVV10": {"on_each_member's_sign": {"agree": 2, "disagree": 0}, "on_each_pair's_order": {"agree": 1, "disagree": 0}, "mean_difference": -1.65, "mean_absolute_difference_as_percent_of_the_mean_size": 8.5, "mean_absolute_difference_in_changes_between_members_as_percent_of_their_mean_size": 8.3}, "LDA against r²SCAN+rVV10": {"on_each_member's_sign": {"agree": 2, "disagree": 0}, "on_each_pair's_order": {"agree": 1, "disagree": 0}, "mean_difference": 2.75, "mean_absolute_difference_as_percent_of_the_mean_size": 14.1, "mean_absolute_difference_in_changes_between_members_as_percent_of_their_mean_size": 8.3}, "HSE06 against r²SCAN+rVV10": {"on_each_member's_sign": {"agree": 2, "disagree": 0}, "on_each_pair's_order": {"agree": 1, "disagree": 0}, "mean_difference": 1.85, "mean_absolute_difference_as_percent_of_the_mean_size": 9.5, "mean_absolute_difference_in_changes_between_members_as_percent_of_their_mean_size": 8.3}}}, {"quantity": "the barrier to one step of the whole wall, in mJ/m²", "methods_and_checks": ["Plane-wave PAW DFT at 0 K in the DFT code. r²SCAN+rVV10, r²SCAN and PBEsol each have their own structures, and the LDA and HSE06 are single points on the first's. These barriers are for a periodic cell, and none has been checked against a measurement. In AlN eight defects' effects on one changed by 100% of their mean size, on average, in a cell of twice the area."], "members": [{"member": "180° wall on (100)", "r²SCAN+rVV10": 80.0, "r²SCAN": 137.6, "PBEsol": 59.9, "LDA": 94.2, "HSE06": 108.0}, {"member": "180° wall on (110)", "r²SCAN+rVV10": 53.3, "r²SCAN": 93.5, "PBEsol": 39.3, "LDA": 63.2, "HSE06": 73.5}], "agreement": {"margin": 2.0, "all methods": {"on_each_member's_sign": {"agree": 2, "disagree": 0}, "on_each_pair's_order": {"agree": 1, "disagree": 0}}, "r²SCAN against r²SCAN+rVV10": {"on_each_member's_sign": {"agree": 2, "disagree": 0}, "on_each_pair's_order": {"agree": 1, "disagree": 0}, "mean_difference": 48.9, "mean_absolute_difference_as_percent_of_the_mean_size": 73.4, "mean_absolute_difference_in_changes_between_members_as_percent_of_their_mean_size": 65.2}, "PBEsol against r²SCAN+rVV10": {"on_each_member's_sign": {"agree": 2, "disagree": 0}, "on_each_pair's_order": {"agree": 1, "disagree": 0}, "mean_difference": -17.1, "mean_absolute_difference_as_percent_of_the_mean_size": 25.6, "mean_absolute_difference_in_changes_between_members_as_percent_of_their_mean_size": 22.8}, "LDA against r²SCAN+rVV10": {"on_each_member's_sign": {"agree": 2, "disagree": 0}, "on_each_pair's_order": {"agree": 1, "disagree": 0}, "mean_difference": 12.1, "mean_absolute_difference_as_percent_of_the_mean_size": 18.1, "mean_absolute_difference_in_changes_between_members_as_percent_of_their_mean_size": 16.1}, "HSE06 against r²SCAN+rVV10": {"on_each_member's_sign": {"agree": 2, "disagree": 0}, "on_each_pair's_order": {"agree": 1, "disagree": 0}, "mean_difference": 24.1, "mean_absolute_difference_as_percent_of_the_mean_size": 36.2, "mean_absolute_difference_in_changes_between_members_as_percent_of_their_mean_size": 29.2}}}]}